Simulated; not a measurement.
{"formula": "Pb3O4", "space_group": "P4_2/mbc", "property": "an insulator's quasiparticle gap, as photoemission measures it", "method": {"name": "G₀W₀, starting from the crystal as relaxed in r²SCAN", "program": "dft", "settings": {"start": "r²SCAN"}, "as_run": ["G₀W₀ from r²SCAN, by the DFT code, on the structure that r²SCAN relaxed in the DFT code, with the screening's full dependence on frequency and without spin–orbit coupling or phonons."], "by_quantity": ["band gap, least direct gap: G₀W₀ from r²SCAN"], "in_general": "One step of many-body perturbation theory corrects a starting functional's band edges for screened exchange and correlation. Excitons, phonons and spin–orbit coupling, which usually lower absorption edges, are left out. Started from r²SCAN it averaged 0.1 eV above 24 simple solids' measured gaps, and started from HSE06 0.3, scattering by 0.2. From r²SCAN, shallow filled d levels left gaps too narrow, by 1.4 eV in CuCl and 0.5 in ZnO, probably partly because our basis is incomplete. The DFT code calculates the quasiparticle levels. Our own scripts extrapolate them in plane waves and k-points, interpolate the corrections onto the crystal's denser bands, and for heavy atoms may estimate spin–orbit coupling from its effect in r²SCAN."}, "notes": ["G₀W₀ from r²SCAN, by the DFT code, on the structure that r²SCAN relaxed in the DFT code, with the screening's full dependence on frequency and without spin–orbit coupling or phonons."], "values": {"band_gap_by_G₀W₀_from_r²SCAN_in_eV": 2.51, "least_direct_gap_by_G₀W₀_from_r²SCAN_in_eV": 2.59, "excess_of_the_least_direct_gap_over_the_band_gap_by_G₀W₀_from_r²SCAN_in_eV": 0.08}, "structure": {"cell": {"a": 8.902, "c": 6.631}, "sites": [["Pb", "4d", 0, 0.5, 0.25], ["Pb", "8h", 0.1453, 0.1641, 0], ["O", "8g", 0.3289, 0.8289, 0.25], ["O", "8h", 0.0945, 0.6342, 0]], "relaxed_in": "r²SCAN", "starting_structure": "a measured one from the Crystallography Open Database"}, "notes_on_the_results": {"notes": ["Band gap by G₀W₀: 2.51 eV, indirect, from M to Γ. The least direct gap is 2.59 eV, at Γ.", "In r²SCAN, G₀W₀'s two edge states lie 1.52 eV apart. With bare exact exchange in place of r²SCAN's exchange and correlation they would lie 7.6 eV apart, so screening takes back 5.1 eV. The quasiparticles' weights Z are 0.76 at the top and 0.79 at the bottom.", "Convergence: 16 k-points, with the screening and the empty bands cut off at 100 eV, give an unconverged 2.34 eV. Extrapolating the mesh, from 8 and 16 points, changes that by 0.00 eV. Extrapolating the basis, by runs with harder PAW files and cutoffs of up to 260 eV on a coarser mesh, and by a remainder that is fitted to higher cutoffs in small cells, changes it by +0.17 eV. The numerical error is about ±0.06 eV, mostly from the basis.", "Spin–orbit coupling narrows r²SCAN's gap by 0.04 eV, and with its effect on each edge G₀W₀ would give about 2.47 eV."], "on_the_method": {"caveats": ["The numerical error is about ±0.06 eV, mostly from the basis."], "uncertainty_of_the_calculation": {"band gap": "0.06 eV"}}}, "run_times": {"this_calculation": ["G₀W₀@r²SCAN quasiparticle energies with their ground state, 3 runs (28 atoms): from 24 s (8 k-points, 1,325 bands, 100 eV screening cutoff) to 94 s (2 k-points, 2,709 bands, 165 eV screening cutoff) on 16 vCPUs, summing to 2.6 min.", "G₀W₀@r²SCAN quasiparticle energies with their ground state, 2 runs (28 atoms, 2 k-points): 30 s (1,325 bands, 100 eV screening cutoff) and 75 s (1,464 bands, 105 eV screening cutoff) on 4 vCPUs (AMD EPYC).", "G₀W₀@r²SCAN quasiparticle energies with their ground state (28 atoms, 2 k-points, 5,182 bands, 260 eV screening cutoff): 4.1 min on 60 vCPUs (Intel Xeon).", "r²SCAN single point with band energies (28 atoms, 16 k-points, bands at 2 k-points): 15 s on 4 vCPUs (Intel Xeon 6975P-C).", "r²SCAN+SOC single point with band energies (28 atoms, 16 k-points, with a search for the band edges over many further k-points): 21 s on 16 vCPUs (AMD EPYC).", "Together these used 5.0 vCPU-hours."]}}